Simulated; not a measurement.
{"formula": "NaLaCdCl6", "space_group": "P-31c", "property": "refractive index and optical absorption", "method": {"name": "r²SCAN+rVV10 by independent particles, moved to HSE06's gap, without excitons, local fields, phonons or spin–orbit coupling", "program": "dft", "known_error": "In our tests on 54 crystals with direct gaps over 1.2 eV, it missed the refractive index measured below the gap by 3% on average, while Abbe numbers were about a quarter too high, and absorption near the edge was often only half the measured."}, "notes": ["r²SCAN+rVV10 misplaces the f levels of La, so the transitions from or to them are unreliable.", "The onsets rest on HSE06's gap, which is too narrow in such halides, and leave out excitons, which lower a real edge and so take back part of that error. In our tests on five, that gap lay from 1.5 eV under the measured edge of absorption to 0.3 above it.", "The remaining notes are on the crystal's structure and ground state.", "The gap of a halide in r²SCAN+rVV10 is typically 25 to 35% too narrow, by our tests."], "structure": {"cell": {"a": 6.889, "c": 12.048}, "sites": [["Na", "2b", 0, 0, 0], ["La", "2c", "1/3", "2/3", 0.25], ["Cd", "2d", "2/3", "1/3", 0.25], ["Cl", "12i", 0.0185, 0.353, 0.6253]], "relaxed_in": "r²SCAN+rVV10", "starting_structure": "a calculated one from the Alexandria database"}, "values": {"refractive_index_at_long_wavelengths": 1.75, "electronic_permittivity": 3.06, "refractive_index_at_589_nm": 1.78, "refractive_index_at_589_nm_by_polarisation": {"across c": 1.79, "along c": 1.75}, "birefringence_at_long_wavelengths": 0.031, "birefringence_at_589_nm": 0.034, "abbe_number": 38, "onset_of_direct_absorption_at_1_per_μm_eV": 5.78, "onset_above_band_gap_eV": 0.06, "onset_of_direct_absorption_at_10_per_μm_eV": 5.94, "direct_absorption_at_589_nm_per_μm": 0, "efficiency_of_an_ideal_solar_cell_0.5_μm_thick_by_direct_absorption_percent": 0.0}, "ground_state": {"method": "r²SCAN+rVV10", "program": "dft", "energy_above_hull_meV_per_atom": 74, "magnetic_order": "none"}, "notes_on_the_results": {"notes": ["Every transition is moved up by 0.84 eV, which makes the least direct gap 5.72 eV, as in HSE06. That is also its band gap.", "The transition across r²SCAN+rVV10's least direct gap, at Γ, is weak: its Kane energy 2|p|²/m is 0.79 eV, as a mean over polarisations (0.00 across c and 2.4 along c). The first transition at that point whose mean Kane energy is 1 eV or more lies 0.22 eV higher.", "Some polarisation reaches 1 per μm at 5.73 eV, and at 5.86 eV all of them do, a spread of 0.14 eV. By axis, it is first reached at 5.86 eV across c and 5.73 eV along c.", "Up to 13 eV, the mean ε₂, smoothed by 0.1 eV, has peaks of 3.2 at 7.3 eV and 5.7 at 9.4 eV."]}, "run_times": {"this_property": ["HSE06 single point with band energies (18 atoms, 12 k-points, bands at 3 k-points): 29 s on 16 vCPUs (AMD EPYC).", "r²SCAN+rVV10 single point with independent-particle optics (18 atoms, 48 k-points, 195 bands, k·p interpolation between the k-points): 3.1 min on 4 vCPUs (Intel Xeon).", "r²SCAN+rVV10 single point with independent-particle optics (18 atoms, 48 k-points, 1 k-point for the optics, 74 empty bands): 64 s on 4 vCPUs (Intel Xeon).", "Together these used 24 vCPU-minutes."]}}